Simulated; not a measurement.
{"formula": "Zr2CoRu5B2", "space_group": "P4/mbm", "property": "electric field gradients and quadrupole couplings", "method": {"name": "r²SCAN", "program": "dft", "known_error": "In our tests on 74 crystals, none a known magnet or with a U, 83 quadrupole couplings lay typically 10% from the measured ones, but small ones can be far off, and in four salts with nearly degenerate d orbitals Fe's Mössbauer splittings were mostly 1.6 to 3 times too large."}, "notes": ["The gradients are for atoms at rest. Vzz is the tensor's principal value of largest size. A coupling is the size of eQVzz/h, for the isotope's tabulated quadrupole moment Q (Stone, IAEA, INDC(NDS)-0833, 2021). A site's number counts its element's sites in the structure's order.", "The gradients are those of the magnetic state, whose order, uneven filling of the orbitals or slight distortion can give a site a gradient or an asymmetry that the structure's symmetry forbids. Where it makes a site's atoms differ, the largest is given. An NQR line leaves out the hyperfine field of that order, which would split it.", "The remaining notes are on the crystal's structure and ground state.", "r²SCAN can give a metal moments that are too large, or that the real one lacks, and can choose the wrong order."], "caution": "Some of these results are doubtful; see the notes after them.", "structure": {"cell": {"a": 9.276, "c": 3.063}, "sites": [["Zr", "4g", 0.1755, 0.6755, 0], ["Co", "2a", 0, 0, 0], ["Ru", "2c", 0, 0.5, 0.5], ["Ru", "8j", 0.0714, 0.2136, 0.5], ["B", "4g", 0.3755, 0.8755, 0]], "relaxed_in": "r²SCAN", "starting_structure": "a calculated one from the Alexandria database"}, "values": {"sites": {"Zr": {"Vzz_1e21_V_per_m2": 4.89, "asymmetry": 0.89, "isotope": "91Zr", "quadrupole_coupling_size_MHz": 20.8, "highest_NQR_line_MHz": 5.61}, "Co": {"Vzz_1e21_V_per_m2": 2.08, "asymmetry": 0.0, "isotope": "59Co", "quadrupole_coupling_size_MHz": 21.2, "highest_NQR_line_MHz": 4.54}, "Ru1": {"Vzz_1e21_V_per_m2": -7.68, "asymmetry": 0.1, "isotope": "101Ru", "quadrupole_coupling_size_MHz": 85.4, "highest_NQR_line_MHz": 25.6}, "Ru2": {"Vzz_1e21_V_per_m2": -1.7, "asymmetry": 0.73, "isotope": "101Ru", "quadrupole_coupling_size_MHz": 18.9, "highest_NQR_line_MHz": 5.22}, "B": {"Vzz_1e21_V_per_m2": 0.16, "asymmetry": 0.1, "Vzz_axis": "at right angles to c", "isotope": "11B", "quadrupole_coupling_size_MHz": 0.154, "highest_NQR_line_MHz": 0.077}}}, "ground_state": {"method": "r²SCAN", "program": "dft", "energy_above_hull_meV_per_atom": 0, "magnetic_order": "ferromagnetic"}, "notes_on_the_results": {"notes": ["Among the atoms of B, Vzz lies along 2 different directions.", "By Löwdin's projections, B's p orbital along the axis of Vzz holds 0.88 electrons, and the two across it 0.88 each on average. These counts move charge from anions to cations, so they compare only between sites with like neighbours, and to about 0.03 electron. In our tests an imbalance of under 0.2 electron followed the gradient poorly.", "At Zr, Co, Ru1 and Ru2, a coarser mesh of k-points may change the gradient by up to a quarter, or by 0.04 × 10²¹ V/m² where it is small.", "Where the asymmetry is near 1, Vzz's sign and axis say little."]}, "run_times": {"this_property": ["r²SCAN single point with electric field gradients, 2 runs (20 atoms, spin-polarised): 80 s (324 k-points) and 93 s (700 k-points) on 16 vCPUs (Intel Xeon).", "r²SCAN single point (20 atoms, 324 k-points, spin-polarised): 1.9 min on 16 vCPUs (Intel Xeon).", "Together these used 76 vCPU-minutes."]}}